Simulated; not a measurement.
{"series": "Core levels after a step on several surfaces: first BCl₃ binds at X–H and loses Cl as HCl; and in this step NH₃ replaces the grafted group's Cl with NH₂, releasing HCl", "what_changes": "the surface", "about": "These values are gathered from the members' own records, and the series may have further members that aren't given here. A pair of members is compared in the methods that have both. The methods disagree on it if two put it in opposite orders, each by more than any stated margin, and it's otherwise too close to tell if one is within that margin. Signs are counted likewise. A percentage is null where the mean size is within the margin. Agreement between methods doesn't show that they're right.", "quantities": [{"quantity": "B 1s binding energy from the clean face's vacuum level, in eV", "methods_and_checks": ["Plane-wave PAW DFT in VASP 6.6.1, as the difference of total energies with and without a core hole, corrected on a surface for the hole's periodic images. Each functional takes the same structure, which r²SCAN+rVV10 in our DFT code relaxed, mostly from a learned potential's proposal. Each element's binding energies are tied to one measured line, so the functionals' agreement on their size shows little, and it's their changes between members that test them. The runs have a frozen core, and on our test molecules r²SCAN's 2p shifts of Al, Si, P and S were on average 6 to 7% larger than all-electron PySCF's, by up to 0.6 eV, and some metals' were off by as large a share or more. A small shift whose initial- and final-state parts nearly cancel can be off by a larger one. A member with unlike atoms of an element gives the sort that its note names. Unless the quantity names an element, that atom can be of another element from one member to the next, as the one that binds comes first. Outside metals each face has its own zero, its vacuum level, so a change of binding energy between faces includes that of their potentials, and spectra wouldn't show it as it stands. Members can differ in their site and coverage, and their own records have the known errors."], "members": [{"member": "α-cristobalite SiO₂(101) with 4.9 single silanols per nm²", "note": "1s of B in BClH2N, bonded to N and Cl, and to O of the surface; its own record has a doubt; its sort is unchecked against measurements", "r²SCAN": 198.48, "HSE06": 198.42, "PBEsol": 198.44}, {"member": "β-Si₃N₄(0001) with 6.0 NH₂ and 6.0 NH per nm²", "note": "1s of B in BClH2N, bonded to N and Cl, and to N of the surface; its sort is unchecked against measurements", "r²SCAN": 195.19, "HSE06": 195.11, "PBEsol": 195.2}], "agreement": {"margin": 0.1, "all methods": {"on_each_member's_sign": {"agree": 2, "disagree": 0}, "on_each_pair's_order": {"agree": 1, "disagree": 0}}, "HSE06 against r²SCAN": {"on_each_member's_sign": {"agree": 2, "disagree": 0}, "on_each_pair's_order": {"agree": 1, "disagree": 0}, "mean_difference": -0.07, "mean_absolute_difference_as_percent_of_the_mean_size": 0.0, "mean_absolute_difference_in_changes_between_members_as_percent_of_their_mean_size": 0.6}, "PBEsol against r²SCAN": {"on_each_member's_sign": {"agree": 2, "disagree": 0}, "on_each_pair's_order": {"agree": 1, "disagree": 0}, "mean_difference": -0.015, "mean_absolute_difference_as_percent_of_the_mean_size": 0.0, "mean_absolute_difference_in_changes_between_members_as_percent_of_their_mean_size": 1.5}}}, {"quantity": "Cl 2p3/2 binding energy from the clean face's vacuum level, in eV", "methods_and_checks": ["Plane-wave PAW DFT in VASP 6.6.1, as the difference of total energies with and without a core hole, corrected on a surface for the hole's periodic images. Each functional takes the same structure, which r²SCAN+rVV10 in our DFT code relaxed, mostly from a learned potential's proposal. Each element's binding energies are tied to one measured line, so the functionals' agreement on their size shows little, and it's their changes between members that test them. The runs have a frozen core, and on our test molecules r²SCAN's 2p shifts of Al, Si, P and S were on average 6 to 7% larger than all-electron PySCF's, by up to 0.6 eV, and some metals' were off by as large a share or more. A small shift whose initial- and final-state parts nearly cancel can be off by a larger one. A member with unlike atoms of an element gives the sort that its note names. Unless the quantity names an element, that atom can be of another element from one member to the next, as the one that binds comes first. Outside metals each face has its own zero, its vacuum level, so a change of binding energy between faces includes that of their potentials, and spectra wouldn't show it as it stands. Members can differ in their site and coverage, and their own records have the known errors."], "members": [{"member": "α-cristobalite SiO₂(101) with 4.9 single silanols per nm²", "note": "2p3/2 of Cl in BClH2N, bonded to B; its own record has a doubt; its sort is unchecked against measurements", "r²SCAN": 205.82, "HSE06": 205.84, "PBEsol": 205.79}, {"member": "β-Si₃N₄(0001) with 6.0 NH₂ and 6.0 NH per nm²", "note": "2p3/2 of Cl in BClH2N, bonded to B; its sort is unchecked against measurements", "r²SCAN": 203.64, "HSE06": 203.64, "PBEsol": 203.62}], "agreement": {"margin": 0.1, "all methods": {"on_each_member's_sign": {"agree": 2, "disagree": 0}, "on_each_pair's_order": {"agree": 1, "disagree": 0}}, "HSE06 against r²SCAN": {"on_each_member's_sign": {"agree": 2, "disagree": 0}, "on_each_pair's_order": {"agree": 1, "disagree": 0}, "mean_difference": 0.01, "mean_absolute_difference_as_percent_of_the_mean_size": 0.0, "mean_absolute_difference_in_changes_between_members_as_percent_of_their_mean_size": 0.9}, "PBEsol against r²SCAN": {"on_each_member's_sign": {"agree": 2, "disagree": 0}, "on_each_pair's_order": {"agree": 1, "disagree": 0}, "mean_difference": -0.025, "mean_absolute_difference_as_percent_of_the_mean_size": 0.0, "mean_absolute_difference_in_changes_between_members_as_percent_of_their_mean_size": 0.5}}}, {"quantity": "N 1s binding energy from the clean face's vacuum level, in eV", "methods_and_checks": ["Plane-wave PAW DFT in VASP 6.6.1, as the difference of total energies with and without a core hole, corrected on a surface for the hole's periodic images. Each functional takes the same structure, which r²SCAN+rVV10 in our DFT code relaxed, mostly from a learned potential's proposal. Each element's binding energies are tied to one measured line, so the functionals' agreement on their size shows little, and it's their changes between members that test them. The runs have a frozen core, and on our test molecules r²SCAN's 2p shifts of Al, Si, P and S were on average 6 to 7% larger than all-electron PySCF's, by up to 0.6 eV, and some metals' were off by as large a share or more. A small shift whose initial- and final-state parts nearly cancel can be off by a larger one. A member with unlike atoms of an element gives the sort that its note names. Unless the quantity names an element, that atom can be of another element from one member to the next, as the one that binds comes first. Outside metals each face has its own zero, its vacuum level, so a change of binding energy between faces includes that of their potentials, and spectra wouldn't show it as it stands. Members can differ in their site and coverage, and their own records have the known errors."], "members": [{"member": "α-cristobalite SiO₂(101) with 4.9 single silanols per nm²", "note": "1s of N in BClH2N, bonded to 2 H and B; its own record has a doubt; its sort is unchecked against measurements", "r²SCAN": 405.09, "HSE06": 405.13, "PBEsol": 405.1}, {"member": "β-Si₃N₄(0001) with 6.0 NH₂ and 6.0 NH per nm²", "note": "1s of N in BClH2N, bonded to 2 H and B; its sort is unchecked against measurements", "r²SCAN": 402.54, "HSE06": 402.53, "PBEsol": 402.5}], "agreement": {"margin": 0.1, "all methods": {"on_each_member's_sign": {"agree": 2, "disagree": 0}, "on_each_pair's_order": {"agree": 1, "disagree": 0}}, "HSE06 against r²SCAN": {"on_each_member's_sign": {"agree": 2, "disagree": 0}, "on_each_pair's_order": {"agree": 1, "disagree": 0}, "mean_difference": 0.015, "mean_absolute_difference_as_percent_of_the_mean_size": 0.0, "mean_absolute_difference_in_changes_between_members_as_percent_of_their_mean_size": 2.0}, "PBEsol against r²SCAN": {"on_each_member's_sign": {"agree": 2, "disagree": 0}, "on_each_pair's_order": {"agree": 1, "disagree": 0}, "mean_difference": -0.015, "mean_absolute_difference_as_percent_of_the_mean_size": 0.0, "mean_absolute_difference_in_changes_between_members_as_percent_of_their_mean_size": 2.0}}}, {"quantity": "shift from the substrate's own line, of a surface atom that the species has changed, in eV", "methods_and_checks": ["Plane-wave PAW DFT in VASP 6.6.1, as the difference of total energies with and without a core hole, corrected on a surface for the hole's periodic images. Each functional takes the same structure, which r²SCAN+rVV10 in our DFT code relaxed, mostly from a learned potential's proposal. Each element's binding energies are tied to one measured line, so the functionals' agreement on their size shows little, and it's their changes between members that test them. The runs have a frozen core, and on our test molecules r²SCAN's 2p shifts of Al, Si, P and S were on average 6 to 7% larger than all-electron PySCF's, by up to 0.6 eV, and some metals' were off by as large a share or more. A small shift whose initial- and final-state parts nearly cancel can be off by a larger one. A member with unlike atoms of an element gives the sort that its note names. Unless the quantity names an element, that atom can be of another element from one member to the next, as the one that binds comes first. Outside metals each face has its own zero, its vacuum level, so a change of binding energy between faces includes that of their potentials, and spectra wouldn't show it as it stands. Members can differ in their site and coverage, and their own records have the known errors."], "members": [{"member": "α-cristobalite SiO₂(101) with 4.9 single silanols per nm²", "note": "1s of surface O bonded to Si, and to B of the species; its own record has a doubt; its sort is unchecked against measurements", "r²SCAN": 0.41, "HSE06": 0.39, "PBEsol": 0.42}, {"member": "β-Si₃N₄(0001) with 6.0 NH₂ and 6.0 NH per nm²", "note": "1s of surface N bonded to H and Si, and to B of the species; its sort is unchecked against measurements", "r²SCAN": 1.09, "HSE06": 1.08, "PBEsol": 1.01}], "agreement": {"margin": 0.1, "all methods": {"on_each_member's_sign": {"agree": 2, "disagree": 0}, "on_each_pair's_order": {"agree": 1, "disagree": 0}}, "HSE06 against r²SCAN": {"on_each_member's_sign": {"agree": 2, "disagree": 0}, "on_each_pair's_order": {"agree": 1, "disagree": 0}, "mean_difference": -0.015, "mean_absolute_difference_as_percent_of_the_mean_size": 2.0, "mean_absolute_difference_in_changes_between_members_as_percent_of_their_mean_size": 1.5}, "PBEsol against r²SCAN": {"on_each_member's_sign": {"agree": 2, "disagree": 0}, "on_each_pair's_order": {"agree": 1, "disagree": 0}, "mean_difference": -0.035, "mean_absolute_difference_as_percent_of_the_mean_size": 6.0, "mean_absolute_difference_in_changes_between_members_as_percent_of_their_mean_size": 13.2}}}]}